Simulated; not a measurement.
{"formula": "Mg2Pd6Ag", "space_group": "P4_2/mnm", "property": "optical response and colour of a metal", "method": {"name": "r²SCAN", "program": "dft", "known_error": "In our tests on 21 metals, its reflectance near 633 nm missed the measured one by 4 percentage points in the median, but by 19 to 28 in copper, TiN and AuAl₂, and in an earlier test by 38 in VN."}, "notes": ["The spectrum is that of independent particles, without local fields or spin–orbit coupling. The free electrons' damping isn't calculated, but taken as 0.1 eV. The transitions between bands are smeared by 0.1 eV, and their lifetimes, which would smooth peaks and dips, are left out.", "A reflectance is a flat surface's at normal incidence, and the colour is that of its mirror reflection in daylight. They and ε are means over polarisations. The film is free-standing and has that mean ε, and the sunlight is AM1.5G. The sphere is far smaller than the wavelength, and a value for a range is a mean over photon energy.", "The lowest plasmon is taken as the first energy at which ε₁ rises through zero with an ε₂ under 2, or under 5 if that zero is sharp."], "values": {"unscreened_plasma_energy_of_free_electrons_eV": 3.91, "least_unscreened_plasma_energy_over_polarisations_eV": 2.87, "polarisation_of_plasmon_and_onset": "across c", "lowest_plasmon_eV": null, "interband_onset_eV": null, "reflectance_percent": {"450 nm": 54, "550 nm": 58, "633 nm": 61, "650 nm": 62}, "permittivity_at_633_nm": {"ε1": -7.4, "ε2": 18}, "interband_ε2": {"0.5 eV": 64, "0.75 eV": 71, "1 eV": 43, "1.25 eV": 31, "1.5 eV": 25, "2 eV": 17, "3 eV": 10, "5 eV": 5.0}, "plasmonic_quality_−ε1/ε2_at_633_nm": 0.42, "colour_CIELAB": {"L*": 81, "a*": 1, "b*": 4, "C*": 4}, "sunlight_absorbed_by_an_opaque_piece_percent": 36, "daylight_through_a_10_nm_film_percent": 28, "width_of_hyperbolic_range_eV": 0.0, "absorption_of_a_small_sphere_in_water_um2_per_um3": {"400 to 700 nm": 20, "700 to 1350 nm": 4.8}, "mean_interband_ε2_from_800_to_2500_nm": 46}, "structure": {"cell": {"a": 8.303, "c": 4.031}, "sites": [["Mg", "4f", 0.3239, 0.3239, 0], ["Pd", "4g", 0.3389, 0.6611, 0], ["Pd", "8i", 0.0043, 0.6652, 0], ["Ag", "2a", 0, 0, 0]], "relaxed_in": "r²SCAN", "starting_structure": "a calculated one from the Alexandria database"}, "ground_state": {"method": "r²SCAN", "program": "dft", "energy_above_hull_meV_per_atom": 12, "magnetic_order": "none"}, "notes_on_the_results": {"notes": ["The free electrons' plasma energy is 3.91 eV (4.3 across c and 2.9 along c). The plasmon is given for light polarised across c, where the crystal conducts best. That polarisation's ε₁ first rises through zero at 6.96 eV, but with an ε₂ of 2.2 that is too damped to count as a plasmon. With such a loss a zero counts only if its width is under a fifth of its energy, and this one's width is 3.08 eV. That polarisation has no plasmon up to 24 eV.", "For light polarised across c, the ε₂ of the transitions between bands is already over 1 at 0.3 eV, the lowest energy that is looked at, so no onset is given.", "At 633 nm, depending on the polarisation, it reflects 60% across c and 64% along c, a contrast of 4 points.", "The absorption of a small sphere of it in water has no strong, clear peak between 0.5 and 5 eV, but rises to 100 μm² per μm³ by 5 eV. The sphere's plasmon needs ε₁ near −3.5 and a small ε₂.", "From 0.33 eV to 0.76 eV, ε₁ is negative for one polarisation and positive for another, and that is the widest of several such stretches. But to count as hyperbolic it has to be larger in size than ε₂ in both, and no such range is 0.05 eV wide. Within that stretch it comes nearest at 0.52 eV, where ε is −54 + 74i across c and 45 + 76i along c."]}, "run_times": {"this_property": ["r²SCAN single point with independent-particle optics (18 atoms, 216 k-points, 295 bands, k·p interpolation between the k-points): 4.2 min on 4 vCPUs (AMD EPYC)."]}}